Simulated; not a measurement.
{"formula": "Mg2Pt4Si3", "space_group": "Cmce", "property": "electric field gradients and quadrupole couplings", "method": {"name": "r²SCAN", "program": "dft", "known_error": "These runs use's own PAW data, which differ from the ground state's."}, "notes": ["The gradients are for atoms at rest. Vzz is the tensor's principal value of largest size. A coupling is the size of eQVzz/h, for the isotope's tabulated quadrupole moment Q (Stone, IAEA, INDC(NDS)-0833, 2021). A site's number counts its element's sites in the structure's order.", "Spin–orbit coupling is left out, which can move the gradients at and beside Pt. In our tests it moved some heavy elements' by next to nothing, and Bi's in Bi₂Se₃ by over half."], "caution": "Some of these results are doubtful; see the notes after them.", "structure": {"cell": {"a": 5.481, "b": 14.755, "c": 6.943}, "sites": [["Mg", "8f", 0, 0.0918, 0.3967], ["Pt", "8e", 0.25, 0.4325, 0.25], ["Pt", "8f", 0, 0.1781, 0.0351], ["Si", "4a", 0, 0, 0], ["Si", "8e", 0.25, 0.2645, 0.25]], "relaxed_in": "r²SCAN", "starting_structure": "a calculated one from the Alexandria database"}, "values": {"sites": {"Mg": {"Vzz_1e21_V_per_m2": -1.49, "asymmetry": 0.17, "isotope": "25Mg", "quadrupole_coupling_size_MHz": 7.17, "highest_NQR_line_MHz": 2.14}, "Pt1": {"Vzz_1e21_V_per_m2": -8.31, "asymmetry": 0.67, "Vzz_axis": "at 60° to its shortest bond (to Si)"}, "Pt2": {"Vzz_1e21_V_per_m2": -13.6, "asymmetry": 0.05, "Vzz_axis": "at 38° to its shortest bond (to Si)"}, "Si1": {"Vzz_1e21_V_per_m2": 3.84, "asymmetry": 0.92}, "Si2": {"Vzz_1e21_V_per_m2": 3.51, "asymmetry": 0.08}}}, "ground_state": {"method": "r²SCAN", "program": "dft", "energy_above_hull_meV_per_atom": 42, "magnetic_order": "none"}, "notes_on_the_results": {"notes": ["By Löwdin's projections in the DFT code, Pt1's d orbitals hold 9.12 electrons, and dxy + dx²−y² − (dxz + dyz)/2 − dz² is +0.01, with z along the axis of Vzz; Pt2's d orbitals hold 9.06 electrons, and dxy + dx²−y² − (dxz + dyz)/2 − dz² is +0.16, with z along the axis of Vzz. These counts move charge from anions to cations, so they compare only between sites with like neighbours, and to about 0.03 electron. A positive imbalance makes Vzz more positive, but uneven p orbitals, which aren't counted, often outweigh it.", "The gradient at Pt1 and Pt2 is what is left of large parts that cancel.", "At Mg, Si1 and Si2, a coarser mesh of k-points may change the gradient by up to a quarter, or by 0.04 × 10²¹ V/m² where it is small.", "We haven't compared a gradient at Pt1 and Pt2 with measurement, so the known error doesn't cover it.", "Where the asymmetry is near 1, Vzz's sign and axis say little."]}, "run_times": {"this_property": ["r²SCAN single point with electric field gradients (18 atoms, 756 k-points): 4.2 min on 4 vCPUs (Intel Xeon).", "r²SCAN single point with electric field gradients on a coarser k-mesh as a check (18 atoms, 320 k-points): 96 s on 4 vCPUs (Intel Xeon).", "r²SCAN single point (18 atoms, 320 k-points): 14 s on 16 vCPUs (AMD EPYC).", "Together these used 27 vCPU-minutes."]}}